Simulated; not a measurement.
{"formula": "BaCrSeO6", "space_group": "C2", "property": "dielectric response", "method": {"name": "r²SCAN finite displacements for the vibrations and the Born charges, by forces and Berry phases, and HSE06 perturbation theory for the electronic permittivity, at 0 K, in its magnetic order and averaged over that order's domains", "program": "dft", "known_error": "In our tests of this method on magnetic insulators in which HSE06 gave a value, most of them with a U, the electronic permittivity was typically 5% from the measured one (12 crystals, whose mean errors reached 10%), and the static one typically 7% (15, many measured at room temperature, whose mean errors reached 21%)."}, "notes": ["Perturbation theory here doesn't take r²SCAN with spin, so the electronic permittivity is HSE06's, on the same structure.", "The indices and the reflectance, at normal incidence, hold well below the gap and above the vibrations, and the polarisability is by Clausius and Mossotti's relation. A single permittivity is a mean over directions, and the single index and the reflectance follow from the mean electronic permittivity. The principal indices are listed lowest first, and the birefringence is their spread.", "Tensors have x along a and y in the plane of a and b, and a Born tensor is that of the atom at its site's listed position, with a row for each direction of the field. An element's sites are numbered in the structure's order.", "The listed frequencies are harmonic, at Γ and transverse, with each degenerate set given once. Stability away from Γ wasn't calculated.", "The static permittivity is for a cell that keeps its shape, so it leaves out any part from a piezoelectric strain.", "The remaining notes are on the crystal's structure and ground state.", "r²SCAN can choose the wrong magnetic order, or give one to a crystal that really has none."], "caution": "Some of these results are doubtful; see the notes after them.", "structure": {"cell": {"a": 5.05, "b": 8.49, "c": 5.776, "beta": 91.51}, "sites": [["Ba", "2a", 0, 0, 0], ["Cr", "2b", 0, 0.6727, 0.5], ["Se", "2b", 0, 0.3296, 0.5], ["O", "4c", 0.1106, 0.4887, 0.68], ["O", "4c", 0.183, 0.1935, 0.6797], ["O", "4c", 0.2078, 0.8007, 0.6839]], "relaxed_in": "r²SCAN", "starting_structure": "a calculated one from the Alexandria database"}, "values": {"static_permittivity": 12.6, "electronic_permittivity": 3.86, "ionic_permittivity": 8.73, "refractive_index": 1.96, "principal_refractive_indices": [1.769, 2.026, 2.084], "birefringence": 0.315, "reflectance_below_the_gap": 0.106, "electronic_polarisability_Å3_per_formula_unit": 14.4, "static_permittivity_tensor": [[16.9, 0, 0.59], [0, 12.6, 0], [0.59, 0, 8.17]], "electronic_permittivity_tensor": [[4.33, 0, 0.14], [0, 4.1, 0], [0.14, 0, 3.15]], "born_charges_e": [{"site": "Ba", "mean": 2.96, "tensor": [[2.47, 0, 0.23], [0, 2.49, 0], [0.03, 0, 3.93]]}, {"site": "Cr", "mean": 3.64, "tensor": [[4.84, 0, 0.3], [0, 3.94, 0], [0.25, 0, 2.13]]}, {"site": "Se", "mean": 4.78, "tensor": [[6.24, 0, -0.77], [0, 5.73, 0], [0.3, 0, 2.37]]}, {"site": "O1", "mean": -1.92, "tensor": [[-1.64, 0.32, -0.38], [0.12, -2.73, 0.17], [-0.54, 0.01, -1.39]]}, {"site": "O2", "mean": -1.9, "tensor": [[-2.72, 0.38, 0.58], [0.13, -1.55, 0.25], [0.22, 0.43, -1.41]]}, {"site": "O3", "mean": -1.88, "tensor": [[-2.41, -0.66, -0.08], [-0.81, -1.8, -0.56], [0.03, -0.5, -1.41]]}], "infrared_active_frequencies_cm-1": [94, 96, 127, 174, 216, 243, 267, 304, 329, 361, 372, 416, 420, 467, 516, 518, 539, 549, 588, 644, 674, 700, 710, 717], "permittivity_that_each_adds": [1.27, 0.54, 1.3, 0.62, 0.48, 0.0, 0.14, 0.04, 1.06, 0.54, 0.41, 0.97, 0.07, 0.27, 0.48, 0.07, 0.17, 0.01, 0.06, 0.0, 0.16, 0.06, 0.0, 0.01], "other_optical_frequencies_cm-1": [], "highest_polar_longitudinal_frequency_cm-1": 761}, "ground_state": {"method": "r²SCAN", "program": "dft", "energy_above_hull_meV_per_atom": 149, "magnetic_order": "antiferromagnetic"}, "notes_on_the_results": {"notes": ["Of the 8.73 that the ions add to the mean permittivity, 1.30 comes from the vibration at 127 cm⁻¹ (kinetic energy 55% Ba and 31% O), 1.27 from that at 94 cm⁻¹ (62% Ba, 18% O and 13% Se) and 1.06 from that at 329 cm⁻¹ (66% O and 32% Cr). The polar vibrations' mean frequency, weighted by what each adds and taken over inverse squares, is 159 cm⁻¹.", "The lowest optical vibration's kinetic energy is 62% Ba, 18% O and 13% Se, and the highest one's 100% O.", "Where the gap without exact exchange is narrow or closed, as it is here, HSE06's electronic permittivity can be far off.", "For comparison, the crystal was relaxed again and calculated wholly in PBEsol, with a U of 2.8 eV on Cr. Its volume there is 0.9% smaller. Its gap on the k-mesh is then 1.12 eV. That gives a mean electronic permittivity of 4.66 and a static one of 13.8, with the lowest vibration at 92 cm⁻¹. That relaxation, and any run in PBEsol with phonons or Berry phases, count in this record's times, but not in its values.", "The remaining notes are on the crystal's structure and ground state.", "Without a U, the gap in r²SCAN of a compound with moments on an open d shell can be several times too narrow."]}, "run_times": {"this_property": ["r²SCAN finite-difference Γ-point phonons with their ground state (18 atoms, 96 k-points, spin-polarised): 8.1 min on 16 vCPUs (AMD EPYC).", "r²SCAN single point with Berry-phase polarisation, 55 runs (18 atoms, 200 k-points, spin-polarised): 23 to 95 s each on 16 vCPUs, summing to 38 min.", "HSE06 single point (18 atoms, 45 k-points, spin-polarised): 2.2 min on 16 vCPUs (Intel Xeon).", "HSE06 DFPT permittivity and Born charges with their ground state (18 atoms, 45 k-points, further k-points of its own for the field's response, spin-polarised): 8.9 min on 32 vCPUs (Intel Xeon).", "PBEsol+U single point, 4 runs (18 atoms, spin-polarised): from 18 s (24 k-points, light settings) to 41 s (45 k-points) on 4 vCPUs (Intel Xeon), summing to 1.7 min.", "PBEsol+U search for the lowest filling of the orbitals, 2 runs (18 atoms, 12 k-points, spin-polarised, light settings): 16 to 59 s each on 4 vCPUs (Intel Xeon).", "PBEsol+U relaxation, 2 runs (18 atoms, spin-polarised): 19 s (45 k-points, 10 steps) and 54 s (200 k-points, 2 steps) on 16 vCPUs.", "PBEsol+U single point with band energies, 3 runs (18 atoms, 200 k-points, spin-polarised): from 26 s (bands at 52 k-points) to 70 s (bands at 186 k-points) on 16 vCPUs, summing to 2.1 min.", "PBEsol+U DFPT Γ-point phonons, permittivity and Born charges with their ground state (18 atoms, 96 k-points, further k-points of its own for the field's response, spin-polarised): 4.8 min on 16 vCPUs (Intel Xeon).", "Together these used 20 vCPU-hours."]}}